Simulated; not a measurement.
{"formula": "Fe3O3(PO4)", "space_group": "R3m", "property": "altermagnetism and spin splitting", "method": {"name": "r²SCAN+U (U = 2.5 eV on Fe)", "program": "dft", "known_error": "Its classing of a given order agreed with a second analysis for all 137 antiferromagnets in our tests, so it is as sure as the calculated order and structure."}, "notes": ["The remaining notes are on the crystal's structure and ground state.", "In our tests on oxides, the gap in r²SCAN with a U missed measured ones by 0.5 eV on average, and was about as often too wide as too narrow.", "r²SCAN+U can choose the wrong magnetic order, or give one to a crystal that really has none."], "structure": {"cell": {"a": 8.03, "c": 6.871}, "sites": [["Fe", "9b", 0.1298, 0.8702, 0], ["P", "3a", 0, 0, 0.5922], ["O", "3a", 0, 0, 0.8223], ["O", "9b", 0.2066, 0.7934, 0.7745], ["O", "9b", 0.2283, 0.7717, 0.1966]], "relaxed_in": "r²SCAN+U (U = 2.5 eV on Fe)", "starting_structure": "a measured one from the Crystallography Open Database"}, "values": {"is_altermagnet": false, "largest_spin_moment_within_a_sphere_μB": 3.85}, "measured": ["Measured: ordered moment 4.14 μB (rhombohedral, for Fe, neutron powder diffraction).", "Measured: ordered moment 4.14 μB (for Fe, at 4.5 K, by neutron diffraction, on a powder)."], "ground_state": {"method": "r²SCAN+U", "program": "dft", "energy_above_hull_meV_per_atom": 6, "magnetic_order": "antiferromagnetic"}, "notes_on_the_results": {"notes": ["In the calculated order, spins are parallel out to 3.13 Å, and opposed in all of the Fe–Fe pairs at 3.38 Å. The real crystal's pattern can be another.", "It isn't an altermagnet, since a translation takes one spin's atoms to the other's, which makes the two spins' bands the same at every k-point. None of the orders that were searched is one."]}}